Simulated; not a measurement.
{"formula": "Al3RhS6", "space_group": "R-3", "property": "orbital make-up of the electronic states", "method": {"name": "r²SCAN, with Löwdin's projections of the states", "program": "our DFT code", "known_error": "In our tests on 61 crystals, our DFT code and VASP agreed within 0.05 eV on a centre and 1 point on a share nine times in ten, but another choice of orbitals often changes a share by 10 to 60% of itself, and typically moves a centre by 0.1 eV, or by 0.3 for an early metal's d and 0.7 for a metal's p."}, "notes": ["Our DFT code projects the states on free atoms' orbitals, made orthogonal by Löwdin's method, and our own script averages over energy, so counts and shares are approximate.", "A shell's centre is the mean energy of the middle 80% of its filled states, over all its element's atoms, and its marks are the means around their 10% and 90% points. Its count includes its share of the bonds, so a formally empty shell has one too.", "Energies are from the valence-band top, and states are counted down to −12 eV, or −17 for Al 3p and S 3p. A shell may have gaps between its marks, so its centre is a mean and needn't be a level. Weight in a distant band can pull a mark far out, and the centre too.", "The shares of the highest filled and the lowest empty state are means over any states that are degenerate with them. Those within 0.3 eV can differ, since a flatter band nearby can outweigh that state.", "The rest of the states lies in shells that aren't named, such as most elements' outer s, or in no orbital, as between the atoms. Most metals' empty p shells aren't projected on, so their neighbours' counts and shares take in part of that weight.", "The remaining notes are on the crystal's structure and ground state.", "The gap in r²SCAN is typically 20 to 30% too narrow, by our tests."], "values": {"filled_shells": {"Al 3p": {"electrons_per_atom": 1.7, "centre_eV": null, "lower_mark_eV": null, "upper_mark_eV": -1.6}, "Rh 4d": {"electrons_per_atom": 7.8, "centre_eV": -2.42, "lower_mark_eV": -5.1, "upper_mark_eV": -0.3}, "S 3p": {"electrons_per_atom": 4.6, "centre_eV": -2.89, "lower_mark_eV": -5.8, "upper_mark_eV": -0.5}}, "shares_within_0.3_eV_of_the_valence_band_top_percent": {"S 3p": 64, "Rh 4d": 30, "Al 3p": 3, "the rest": 3}, "shares_within_0.3_eV_of_the_conduction_band_bottom_percent": {"Rh 4d": 42, "S 3p": 35, "Al 3p": 5, "the rest": 18}, "shares_of_the_highest_filled_state_percent": {"S 3p": 60, "Rh 4d": 35, "Al 3p": 3, "the rest": 3}, "shares_of_the_lowest_empty_state_percent": {"Rh 4d": 45, "S 3p": 29, "Al 3p": 6, "the rest": 20}}, "structure": {"cell": {"a": 6.007, "c": 16.823}, "sites": [["Al", "3a", 0, 0, 0], ["Al", "6c", 0, 0, 0.3194], ["Rh", "3b", 0, 0, 0.5], ["S", "18f", 0.0122, 0.3204, 0.5883]], "relaxed_in": "r²SCAN", "starting_structure": "a calculated one from the Alexandria database"}, "ground_state": {"method": "r²SCAN", "program": "our DFT code", "energy_above_hull_meV_per_atom": 81, "magnetic_order": "none"}, "notes_on_the_results": {"notes": ["Part of Al 3p lies far down, among the s bands, which pull its lower mark down to −13.5 eV, and can pull its centre too, which comes out at −7.10 eV, so neither is given as a value."]}, "run_times": {"this_property": ["Our DFT code, r²SCAN single point with density of states (10 atoms, 5×5×5 k-mesh, 11×11×11 k-mesh for the density of states): 12 s on 16 vCPUs (AMD EPYC)."]}}